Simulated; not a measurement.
{"formula": "C14H15NO", "space_group": "Pc", "property": "band gap", "method": {"name": "HSE06, without phonons or spin–orbit coupling, but for the values that name the coupling", "program": "dft", "known_error": "In our tests on crystals of molecules or rare-gas atoms, HSE06's gap was 2 to 4.6 eV narrower than our G₀W₀'s and 3.8 narrower than one measured band gap, though 0.3 above one edge of absorption."}, "notes": ["Coordinates of k are in the reciprocal axes of the conventional cell."], "values": {"band_gap_eV": 4.39, "gap_type": "direct", "valence_top_at": "Γ", "conduction_bottom_at": "Γ", "least_direct_gap_eV": 4.39, "band_gap_with_spin_orbit_eV": 4.39}, "structure": {"cell": {"a": 13.452, "b": 5.182, "c": 7.972, "beta": 106.24}, "sites": [["C", "2a", 0, 0.0313, 0], ["C", "2a", 0.0052, 0.4149, 0.173], ["C", "2a", 0.0546, 0.1985, 0.1303], ["C", "2a", 0.339, 0.2698, 0.69], ["C", "2a", 0.3883, 0.4472, 0.8178], ["C", "2a", 0.3958, 0.0651, 0.6505], ["C", "2a", 0.4925, 0.4193, 0.9053], ["C", "2a", 0.4999, 0.0393, 0.739], ["C", "2a", 0.5501, 0.2141, 0.868], ["C", "2a", 0.6633, 0.184, 0.959], ["C", "2a", 0.7326, 0.337, 0.8699], ["C", "2a", 0.8456, 0.2934, 0.9568], ["C", "2a", 0.8967, 0.0789, 0.9151], ["C", "2a", 0.9017, 0.4596, 0.0863], ["H", "2a", 0.0375, 0.1375, 0.4662], ["H", "2a", 0.0471, 0.4526, 0.7737], ["H", "2a", 0.1794, -0.0127, 0.1796], ["H", "2a", 0.2024, 0.4617, 0.6287], ["H", "2a", 0.212, 0.2477, 0.4778], ["H", "2a", 0.3451, 0.3908, 0.3473], ["H", "2a", 0.3587, 0.0758, 0.0519], ["H", "2a", 0.5288, 0.4404, 0.5051], ["H", "2a", 0.5423, 0.1237, 0.2087], ["H", "2a", 0.6805, 0.2476, 0.0951], ["H", "2a", 0.6849, -0.0202, 0.9617], ["H", "2a", 0.7131, 0.2793, 0.7323], ["H", "2a", 0.7139, 0.4575, 0.3725], ["H", "2a", 0.856, 0.0543, 0.3136], ["H", "2a", 0.8646, 0.3702, 0.62], ["O", "2a", 0.1562, 0.1566, 0.2176], ["N", "2a", 0.2314, 0.2872, 0.6083]], "relaxed_in": "r²SCAN+rVV10", "starting_structure": "a measured one from the Crystallography Open Database"}, "ground_state": {"method": "r²SCAN+rVV10", "program": "dft", "energy_above_hull_meV_per_atom": 130, "band_gap_eV": 3.59, "magnetic_order": "none"}, "notes_on_the_results": {"notes": ["The conduction bands are as low at the zone-boundary point k = (0.5, 0, 0), to within 0.01 eV.", "Spin–orbit coupling doesn't change the gap in r²SCAN on this structure, and so is taken not to change HSE06's.", "The remaining notes are on the crystal's structure and ground state.", "Its volume ends 5% smaller than in the measured structure from which it began. The calculation leaves out thermal and zero-point expansion."]}, "run_times": {"this_property": ["HSE06 single point with band energies (62 atoms, 12 k-points, bands at 6 k-points): 31 s on 16 vCPUs (Intel Xeon).", "r²SCAN single point, 2 runs (62 atoms): 10 s (18 k-points) and 31 s (80 k-points) on 16 vCPUs (Intel Xeon).", "r²SCAN single point with band energies, 2 runs (62 atoms, 18 k-points): 26 s (bands at 11 k-points) and 40 s (bands at 55 k-points) on 16 vCPUs (Intel Xeon).", "r²SCAN+SOC single point with band energies (62 atoms, 18 k-points, with a search for the band edges over many further k-points): 2.2 min on 16 vCPUs (Intel Xeon).", "Together these used 72 vCPU-minutes.", "Of these, the runs added for a study of the band edges with spin–orbit coupling (methods run: r²SCAN, r²SCAN+SOC) used 64 vCPU-minutes.", "A calculation may also rest on runs that weren't added for it."]}}